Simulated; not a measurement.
{"fragment": "MoH2Cp2", "formula": "MoC10H12", "covered_by": "O*, 12 in the cell, or 6.8 a nm²", "abbreviations": {"Cp": "cyclopentadienyl, C5H5"}, "face": "Mo(110)", "about": "Part of a network of reactions for the thermal atomic layer deposition of Mo on itself. The slab was cut from the crystal at rev-vdW-DF2's lattice (a = 3.149 Å), and is 6.7 Å thick, with its lowest 50% of atoms held. In rev-vdW-DF2's tests of this slab with Cl, CO and an adatom, a finer k-mesh than the energies' moved an energy of adsorption by up to 0.03 eV (1.5%), a wider cell (where the site was the same) by 0.02 eV (0.8%), and more held layers by 0.02 eV (0.9%), where the percentages are of those energies' mean size. ", "method": "Plane-wave PAW DFT in our DFT code. rev-vdW-DF2 made the structures and vibrations, from starts that learned potentials proposed, and r²SCAN+rVV10, optB88-vdW and RPBE are single points on those structures. optB88-vdW is close kin to rev-vdW-DF2, so their agreement shows little. RPBE has no dispersion, so it binds large fragments too weakly, to the slab and to each other. A star marks what is adsorbed. Energies are electronic, with no zero-point energy unless they say so. PET-MAD ran with D3 dispersion. The slab is Mo100, with its lowest 50 atoms held, in a cell of 1.75 nm² by 25 Å, with a dipole correction. Its k-mesh is 2×2 shifted for structures and 3×3 for energies, which are extrapolated from a Gaussian smearing of 0.2 eV. Each energy had a search for lower electronic states. rev-vdW-DF2's also tested for a magnet, and the other methods have spin only where it found one. In a bond or a structure the slab's atoms are marked (s) and the layer's (l), and z is from the slab's highest atom under the layer alone. Atoms count as bonded within 1.22 times the sum of their covalent radii plus 0.1 Å, and hollows of different stacking aren't told apart. Wavenumbers are with the slab held still, so by the reduced mass the stretch of a bond to one of its atoms is too low, by up to about half where that atom is much the lighter. The layer is held still too, so the stretch of a heavy atom's bond to one of its light atoms can be several times too low. The layer's copies are spectators, and whatever the equation names is added to them. Every structure has that same count, which stay whole on the slab but are arranged anew, and its energy is taken against the layer alone, as its own search arranged it, which needn't be the lowest way. What is added can squeeze the spectators into the rest of a small cell, which can cost more than on a wide face at this coverage. Only a metal atom that is added, bare or in a complex, may bond to spectators, and not if one of its ligands is their like. Any other bond to one counts as another species, and so as another step. Whether such a layer would form, or last at a process's temperature, isn't tested here.", "the_layer_alone_in_rev-vdW-DF2": {"copies_by_their_bonds": {"O to 3 Mo": 12}}, "known_errors": ["Against 9 binding energies of H, O and small molecules on Ru, Rh and Ir, derived from measurements, the mean absolute error was 0.33 eV (29% of the mean size) in rev-vdW-DF2, 0.49 (43%) in r²SCAN+rVV10, 0.33 (29%) in optB88-vdW and 0.29 (25%) in RPBE. In rev-vdW-DF2, all of them were too strong. RPBE's error is mostly that of NH₃ and two alkanes, which it binds too weakly or not at all. In rev-vdW-DF2, 7 differences between them of over 0.2 eV (0.61 on average) were 25% off, and 100% had the right sign. So rev-vdW-DF2 missed our pass mark (0.2 eV and 25%, with differences under 50% off and 85% right in sign). Trends between faces are barely tested. No measured case had a halogen, a precursor or a large ligand, or was on Mo or a compound.", "In all 26 whole reactions that were checked against tabulated enthalpies (of metal halides, carbonyls and RuO₄), all four methods put the way from the gaseous precursor to the film too far uphill, by a mean 1.6 to 1.9 eV a molecule (47% to 57% of the mean size). Their spread doesn't show this error, and how it's shared among the steps is unknown.", "That check is of clean faces. Among spectators only two values were checked, water's binding among O on Ru and CO's barrier to burning among O on Rh (with 0.44 of a layer, against the measured 0.5), and the mean absolute error was 0.18 eV (20% of the mean size) in rev-vdW-DF2, 0.33 (37%) in r²SCAN+rVV10, 0.18 (21%) in optB88-vdW and 0.27 (30%) in RPBE. These are too few for a pass.", "A lower arrangement may exist. A fragment that is no step's reactant has seldom had such a start.", "Of 161 random states and tops on covered faces, a search twice as long from another seed found one lower by over 0.1 eV for 29 (18%), by 1.12 eV at most, and only a higher one for 25. It found one for 1 of the 2 that had none.", "In 14 random cases with no spin in the narrower cells, VASP's r²SCAN+rVV10 gave the saddles' heights over their two ends within 0.008 eV of this program's on average (1.0% of their mean size), and 0.04 eV at worst."], "search": "The learned potential PET-MAD relaxed 56 starts, and then 32 changes to the lowest. The starts brought the free molecule down onto the layer or into a hole in it, or took its poses from the clean face, so a lower form may lie behind a barrier. One more had DFT's state on the clean face, held while the spectators settled. Some were set aside, as it broke up (3 starts). Another learned potential relaxed the lowest again. DFT relaxed 6 of the proposed structures.", "reaction": "MoH2Cp2(g) → MoH2Cp2*", "its_energy_eV": {"covered": {"rev-vdW-DF2": -3.95, "r²SCAN+rVV10": -4.38, "optB88-vdW": -3.74, "RPBE": -1.47, "range": "2.91 eV, 86% of their mean size (0.64 eV without RPBE)", "signs": "agree"}, "clean": {"rev-vdW-DF2": -4.62, "r²SCAN+rVV10": -5.03, "optB88-vdW": -4.42, "RPBE": -2.34}}, "rise_from_the_clean_face_eV": {"rev-vdW-DF2": 0.67, "r²SCAN+rVV10": 0.65, "optB88-vdW": 0.68, "RPBE": 0.88, "range": "0.23 eV, 32% of their mean size (0.03 eV without RPBE)", "signs": "agree"}, "entrance": "PET-MAD pressed the molecule through the layer onto the slab and lifted it off in several ways, and DFT relaxed only the highest point of the lowest one or two, with the height of its centre held and springs that keep its bonds from stretching far, which can raise it. A point whose layer then moved by over 0.8 Å is passed over, so the easiest way in may be lower. It lay 3.0 Å from the slab, and at -0.66 eV against the free molecule in rev-vdW-DF2. So no clear barrier over the gas was seen, but the potential may hide one further in.", "in_rev-vdW-DF2": {"bonded": "Mo to 4 Mo; C to 2 Mo (×3); C to 1 Mo (×2); H to 1 Mo (×2)", "bonded_on_the_clean_face": "Mo to 4 Mo; C to 2 Mo (×4); C to 1 Mo; H to 1 Mo (×2)", "bonds_to_the_slab_Å": {"Mo1–Mo(s)": [2.69, 2.73, 2.9, 3.21], "C2–Mo(s)": [2.36, 2.55], "C4–Mo(s)": [2.31, 2.52], "C6–Mo(s)": [2.17], "C8–Mo(s)": [2.34, 2.68], "C10–Mo(s)": [2.31], "H22–Mo(s)": [1.92], "H23–Mo(s)": [1.91]}, "own_bonds_Å": {"C2–C4": 1.5, "Mo1–C6": 2.42, "C4–C6": 1.48, "Mo1–H7": 2.06, "C6–C8": 1.49, "C2–C10": 1.48, "C8–C10": 1.48, "Mo1–C12": 2.35, "Mo1–C14": 2.31, "C12–C14": 1.43, "Mo1–C16": 2.3, "C14–C16": 1.44, "Mo1–C18": 2.35, "C16–C18": 1.43, "Mo1–C20": 2.38, "C12–C20": 1.43, "C18–C20": 1.43, "Mo1–H22": 1.84, "Mo1–H23": 1.85}, "bader_charge_e": -1.22, "bader_charges_e": {"Mo1": 0.84, "C2": -0.25, "C4": -0.25, "C6": -0.32, "C8": -0.24, "C10": -0.23, "C12": -0.11, "C14": -0.14, "C16": -0.14, "C18": -0.11, "C20": -0.16}, "work_function_eV": {"the_layer_alone": 5.25, "with_it": 4.42}, "wavenumbers_cm-1": "48 68 79 99 126 149 155 194 239 268 299 330 335 340 411 537 550 555 571 581 617 713 717 771 784 799 804 804 819 824 834 843 876 899 900 911 929 951 979 984 991 1026 1036 1046 1097 1106 1144 1165 1195 1207 1233 1245 1284 1286 1309 1340 1351 1395 1403 2607 2965 3028 3042 3054 3066 3133 3139 3145 3152", "to_the_nearest_spectators_Å": ["H9–O(l) 2.71", "C2–O(l) 2.84", "H19–O(l) 2.94"], "structure_Å": "Mo1 0.00 0.00 1.99; C2 4.21 -2.26 1.89; H3 5.12 -2.23 2.49; C4 3.32 -1.05 1.90; H5 3.66 -0.14 2.40; C6 1.91 -1.48 2.08; H7 1.40 -1.11 3.02; C8 1.92 -2.96 1.87; H9 1.12 -3.56 2.32; C10 3.32 -3.44 1.91; H11 3.58 -4.33 2.48; C12 -0.60 1.88 3.27; H13 -0.20 2.87 3.08; C14 -0.03 0.88 4.12; H15 0.89 0.99 4.70; C16 -0.89 -0.27 4.10; H17 -0.75 -1.19 4.66; C18 -1.99 0.03 3.24; H19 -2.83 -0.62 3.01; C20 -1.81 1.35 2.73; H21 -2.55 1.92 2.15; H22 1.45 1.08 1.64; H23 -0.60 -1.71 1.62; Mo(s) -1.88 1.41 -0.20; Mo(s) -1.07 -1.21 -0.16; Mo(s) 0.83 1.50 -0.13; Mo(s) 1.74 -1.10 -0.06; Mo(s) 5.15 -3.57 -0.08; Mo(s) 4.42 -1.08 -0.14; Mo(s) 2.55 -3.71 -0.26; O(l) -0.51 -5.33 1.08; O(l) 5.87 -0.12 1.05; O(l) -4.99 -0.24 1.06"}, "doubts": ["Some of these results are doubtful; see the notes after them."], "notes_on_the_results": {"doubts": ["MoH2Cp2* has a ring that lies on the surface, and holds its Mo by only one carbon, so it's well on the way to splitting.", "MoH2Cp2* on the clean face has a ring that lies on the slab, and holds its Mo by only one carbon, so it's well on the way to splitting.", "In rev-vdW-DF2 2 of 5 starts of MoH2Cp2* on the clean face didn't stay as they were. The lowest of those became MoH2(cyclo[CCHCHCHCH])(Cp)* + H*, 0.69 eV below the given state, which may be short-lived.", "On PET-MAD 19 of 64 starts of MoH2Cp2* on the clean face broke up, so it may split as it lands. Its state is only the lowest that stayed whole."]}, "run_times": ["a search for a fragment's layers with the learned potential PET-MAD (137 atoms): 3,365 s on 16 vCPUs (AMD EPYC).", "anneals by molecular dynamics, and relaxations with a learned potential, and not DFT (112 atoms): 127 s on one shared H100.", "relaxations with a learned potential, and not DFT, 2 runs (112 to 135 atoms): 1 to 2 s each on one shared H100.", "rev-vdW-DF2 relaxation of a slab in our DFT code, 10 runs (112 to 135 atoms): 146 to 2,343 s each on 16 vCPUs (AMD EPYC, Intel Xeon).", "rev-vdW-DF2 single point on a slab in our DFT code, with a search for lower electronic states, 5 runs (112 to 135 atoms): 129 to 639 s each on 16 vCPUs (AMD EPYC, Intel Xeon).", "a search for a fragment's poses with the learned potential PET-MAD (123 atoms): 732 s on 16 vCPUs (AMD EPYC).", "a search for a fragment's poses among spectators with the learned potential PET-MAD (135 atoms): 1,741 s on 16 vCPUs (Intel Xeon).", "a search for spectators' places around a held fragment with the learned potential PET-MAD (135 atoms): 142 s on 16 vCPUs (Intel Xeon).", "r²SCAN+rVV10 single point on a slab in our DFT code, with a search for lower electronic states, 3 runs (112 to 135 atoms): 294 to 438 s each on 16 vCPUs (AMD EPYC, Intel Xeon).", "optB88-vdW single point on a slab in our DFT code, with a search for lower electronic states, 3 runs (112 to 135 atoms): 105 to 221 s each on 16 vCPUs (AMD EPYC).", "RPBE single point on a slab in our DFT code, with a search for lower electronic states, 3 runs (112 to 135 atoms): 120 to 298 s each on 16 vCPUs (AMD EPYC, Intel Xeon).", "rev-vdW-DF2 force constants of an adsorbate by finite differences in our DFT code, 4 runs (135 atoms): 1,341 to 1,960 s each on 16 vCPUs (AMD EPYC, Intel Xeon).", "rev-vdW-DF2 relaxation with a molecule's height held in our DFT code, with the learned potential PET-MAD choosing the steps, 2 runs (135 atoms): 625 to 1,510 s each on 16 vCPUs (AMD EPYC, Intel Xeon).", "rev-vdW-DF2 single point on a slab in our DFT code, with a search for lower electronic states, 2 runs (112 to 135 atoms): 702 to 812 s each on 32 vCPUs (Intel Xeon).", "r²SCAN+rVV10 single point on a slab in our DFT code, with a search for lower electronic states (135 atoms): 655 s on 32 vCPUs (AMD EPYC).", "optB88-vdW single point on a slab in our DFT code, with a search for lower electronic states (135 atoms): 537 s on 32 vCPUs (Intel Xeon).", "RPBE single point on a slab in our DFT code, with a search for lower electronic states (135 atoms): 339 s on 32 vCPUs (AMD EPYC).", "a run of our DFT code that needed more memory (112 atoms): 379 s on 16 vCPUs (Intel Xeon)."]}